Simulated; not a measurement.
{"formula": "Ni3AuN", "space_group": "Pm-3m", "property": "optical response and colour of a metal", "method": {"name": "r²SCAN", "program": "dft", "known_error": "In our tests on 21 metals, its reflectance near 633 nm missed the measured one by 4 percentage points in the median, but by 19 to 28 in copper, TiN and AuAl₂, and in an earlier test by 38 in VN."}, "notes": ["The spectrum is that of independent particles, without local fields or spin–orbit coupling. The free electrons' damping isn't calculated, but taken as 0.1 eV. The transitions between bands are smeared by 0.1 eV, and their lifetimes, which would smooth peaks and dips, are left out.", "A reflectance is a flat surface's at normal incidence, and the colour is that of its mirror reflection in daylight. They and ε are means over polarisations. The film is free-standing and has that mean ε, and the sunlight is AM1.5G. The sphere is far smaller than the wavelength, and a value for a range is a mean over photon energy.", "r²SCAN puts the filled d bands of Au too high, so any transitions from them begin too low, in a true metal by some tenths of an eV. These are the figures of the magnetic order that is given, and can change much with that order. The plasma energy and colour can be far off if the moments are false.", "The lowest plasmon is taken as the first energy at which ε₁ rises through zero with an ε₂ under 2, or under 5 if that zero is sharp."], "caution": "The crystal's structure or ground state is in some doubt; see the notes after the results.", "structure": {"cell": {"a": 3.801}, "sites": [["Ni", "3c", 0, 0.5, 0.5], ["Au", "1a", 0, 0, 0], ["N", "1b", 0.5, 0.5, 0.5]], "relaxed_in": "r²SCAN", "starting_structure": "a calculated one, made by putting other elements into a structure from the Materials Project or the Crystallography Open Database and relaxing it with the learned potential PET-OMat"}, "values": {"unscreened_plasma_energy_of_free_electrons_eV": 4.14, "lowest_plasmon_eV": null, "interband_onset_eV": null, "reflectance_percent": {"450 nm": 37, "550 nm": 40, "633 nm": 38, "650 nm": 39}, "permittivity_at_633_nm": {"ε1": 1.5, "ε2": 9.4}, "interband_ε2": {"0.5 eV": 59, "0.75 eV": 37, "1 eV": 36, "1.25 eV": 19, "1.5 eV": 13, "2 eV": 9.2, "3 eV": 10, "5 eV": 11}, "colour_CIELAB": {"L*": 68, "a*": -2, "b*": 1, "C*": 2}, "sunlight_absorbed_by_an_opaque_piece_percent": 47, "daylight_through_a_10_nm_film_percent": 39, "absorption_of_a_small_sphere_in_water_um2_per_um3": {"400 to 700 nm": 18, "700 to 1350 nm": 8.5}, "mean_interband_ε2_from_800_to_2500_nm": 30}, "ground_state": {"method": "r²SCAN", "program": "dft", "energy_above_hull_meV_per_atom": 0, "magnetic_order": "ferromagnetic"}, "notes_on_the_results": {"notes": ["The DFT code found the electrons' ground state again for the spectrum, with its own PAW datasets, at the structure that an earlier build had relaxed. Its warning of lost_moment is only that some moments ended smaller than they began. We checked that they keep the ground state's order, and roughly its sizes. The spectrum's ε₁ includes, at each photon energy, the part from the empty bands above those that are summed, and from the atoms' cores where their datasets allow that.", "The mean ε₁ first rises through zero at 1.87 eV, but with an ε₂ of 9.4 that is too damped to count as a plasmon. The mean ε has no plasmon up to 24 eV.", "Up to 8 eV, the mean ε₂ of the transitions between bands has a local peak of 14 at 3.8 eV. It is already over 1 at 0.3 eV, the lowest energy that is looked at, so no onset is given.", "Between 0.5 and 5 eV, a small sphere of it in water absorbs with its most prominent peak at 3.08 eV, where its cross-section for each volume is 23 μm² per μm³ and ε is 3.2 + 9.7i. By 5 eV that cross-section has risen further, to 47. The sphere's plasmon needs ε₁ near −3.5 and a small ε₂.", "The remaining notes are on the crystal's structure and ground state.", "DFT often gives a metal weak moments that the real one lacks, so this one's may not be real."]}, "run_times": {"this_property": ["r²SCAN single point with independent-particle optics (5 atoms, 1,458 k-points, 35 empty bands, k·p interpolation between the k-points, spin-polarised): 64 s on 16 vCPUs (Intel Xeon)."]}}